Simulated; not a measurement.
{"material": "amorphous La₀.₆Al₀.₄O₁.₅ on SiGe", "family": "amorphous insulators on silicon, germanium and other cubic channels", "design": {"channel": "SiGe", "host": "La", "guest": "Al", "share": 0.4, "nitrogen": 0}, "what": "one periodic stack of amorphous La₀.₆Al₀.₄O₁.₅ and SiGe(001), with two interfaces", "formula": "Al19La29Ge44O88Si44", "method": "A stack is periodic, with two abrupt interfaces on SiGe(001), and has no native oxide, interlayer, hydrogen or fixed charge. The insulator has just enough extra anions to take the electrons of the faces' cut bonds. The channel is an unstrained, ordered cell of eight atoms, and not a random alloy. The insulator was melted and quenched between the faces by the learned potential PET-MAD, with every mass set to 25 u, under restraints that keep the channel whole, its back bonds free of anions, the anions apart and the film unpolarised. Then r²SCAN relaxed it for up to about eight steps at one k-point, with the channel's inner planes held, and lined up the two sides by the potentials at their atoms. The insulator's edges are medians over 6 cells of the glass alone, which PET-MAD quenched and r²SCAN relaxed. They are from PBE0 with 1/ε∞ of exact exchange, in one snapshot of PET-MAD's zero-point and 300 K vibrations. The channel's edges are HSE06's at r²SCAN's lattice, with the valence edge raised as spin–orbit coupling raises r²SCAN's. The code is our DFT code, but for the channel's lattice and spin–orbit shift and the glass's ε∞, which are VASP's.", "check_against_measurements": {"summary": "This method failed its check, against internal photoemission from one group on 12 channels and photoemission from seven groups on silicon. Between channels, a change in the insulator's conduction edge over the channel's valence edge was 0.68 eV off (root mean square), where 0.5 was allowed and predicting no change gives 0.70. A change of insulator was 0.69 eV off for electrons, against 0.64, and 0.87 for holes, against 0.92. Without silica, both were about twice as far off as predicting no change. Against internal photoemission, the conduction edges of insulators other than silica lay 0.5 eV too low on silicon, on average, and 0.5 eV too high on germanium. Barriers for holes were 0.7 eV too high on average, and Al₂O₃'s and HfO₂'s on silicon 0.9 to 2.3 eV too high. Nine of the alloy channels weren't compared, SiGe among them. The channel's gap, which the barrier for electrons subtracts, is unchecked, as are the density, the permittivity and the bonds.", "properties": {}}, "caveats": ["The potential feels no long-range field, and it sets where the ions near the interface end up, and so the interface's dipole. Melting eight pairs again in r²SCAN moved their mean barriers by up to 0.7 eV, and the standard errors leave that out.", "A stack has a gap if r²SCAN gives it over 0.3 eV at its one k-point. The others are averaged in, and the mean is unsound if they are the majority.", "By our own rule, a cell is partly crystallised if its cations' strongest Bragg peak is over half a perfect crystal's. Glassy ones have 0.15 to 0.4 of it, and some lie between.", "The hybrid's gaps of these glasses can miss those of real films by about 2 eV either way. Silica's is 9.9 eV against a measured 8.9 (Afanas'ev and Stesmans, 2000)."], "this_stack": {"electron_barrier_ev": 2.358, "hole_barrier_ev": 2.729, "r2scan_gap_at_one_k_point_ev": 0.018}, "mean_of_all_stacks": {"electron_barrier_ev": 2.449, "hole_barrier_ev": 2.639, "percent_with_a_gap": 60.0}, "partly_crystallised": false, "strongest_bragg_peak_of_the_cations": 0.168, "mean_atom_of_the_channel_faces": {"bonds_to_insulator_anions": 1.938, "bonds_to_insulator_cations": 0.0, "bonds_along_the_face": 0.125, "share_with_under_four_bonds": 0.0}, "largest_force_left_ev_angstrom": 0.174, "quench_ps": 14.1, "structure_from_learned_potential": {"lattice_angstrom": [[11.106, 0.0, 0.0], [0.0, 11.106, 0.0], [0.0, 0.0, 32.949]], "sites_fractional": [["Si", 0.9768, 0.9685, 0.4171], ["Ge", 0.2714, 0.2657, 0.4176], ["Si", 0.0536, 0.5342, 0.4195], ["Ge", 0.1954, 0.7108, 0.4181], ["Si", 0.5212, 0.0211, 0.4219], ["Ge", 0.7348, 0.2336, 0.4178], ["Si", 0.476, 0.4819, 0.4176], ["Ge", 0.7734, 0.7508, 0.4163], ["Si", 0.1267, 0.3777, 0.3778], ["Ge", 0.3848, 0.1215, 0.3775], ["Si", 0.1165, 0.8678, 0.3753], ["Ge", 0.3693, 0.6278, 0.3796], ["Si", 0.616, 0.373, 0.3776], ["Ge", 0.8775, 0.1184, 0.3777], ["Si", 0.6189, 0.871, 0.3811], ["Ge", 0.8914, 0.6123, 0.3769], ["Si", 0.0023, 0.2489, 0.3379], ["Ge", 0.2466, 0.999, 0.3376], ["Si", 0.0, 0.7463, 0.334], ["Ge", 0.2482, 0.5021, 0.3357], ["Si", 0.5021, 0.2485, 0.3353], ["Ge", 0.7432, 0.9966, 0.3372], ["Si", 0.5, 0.7484, 0.3383], ["Ge", 0.7467, 0.4971, 0.3375], ["Si", 0.1223, 0.125, 0.2949], ["Ge", 0.3778, 0.375, 0.2949], ["Si", 0.1223, 0.625, 0.2949], ["Ge", 0.3778, 0.875, 0.2949], ["Si", 0.6223, 0.125, 0.2949], ["Ge", 0.8778, 0.375, 0.2949], ["Si", 0.6223, 0.625, 0.2949], ["Ge", 0.8778, 0.875, 0.2949], ["Si", 0.0027, 0.0, 0.2528], ["Ge", 0.2472, 0.25, 0.2528], ["Si", 0.0027, 0.5, 0.2528], ["Ge", 0.2472, 0.75, 0.2528], ["Si", 0.5027, 0.0, 0.2528], ["Ge", 0.7472, 0.25, 0.2528], ["Si", 0.5027, 0.5, 0.2528], ["Ge", 0.7472, 0.75, 0.2528], ["Si", 0.1223, 0.375, 0.2107], ["Ge", 0.3778, 0.125, 0.2107], ["Si", 0.1223, 0.875, 0.2107], ["Ge", 0.3778, 0.625, 0.2107], ["Si", 0.6223, 0.375, 0.2107], ["Ge", 0.8778, 0.125, 0.2107], ["Si", 0.6223, 0.875, 0.2107], ["Ge", 0.8778, 0.625, 0.2107], ["Si", 0.0027, 0.25, 0.1685], ["Ge", 0.2472, 0.0, 0.1685], ["Si", 0.0027, 0.75, 0.1685], ["Ge", 0.2472, 0.5, 0.1685], ["Si", 0.5027, 0.25, 0.1685], ["Ge", 0.7472, 0.0, 0.1685], ["Si", 0.5027, 0.75, 0.1685], ["Ge", 0.7472, 0.5, 0.1685], ["Si", 0.1223, 0.125, 0.1264], ["Ge", 0.3778, 0.375, 0.1264], ["Si", 0.1223, 0.625, 0.1264], ["Ge", 0.3778, 0.875, 0.1264], ["Si", 0.6223, 0.125, 0.1264], ["Ge", 0.8778, 0.375, 0.1264], ["Si", 0.6223, 0.625, 0.1264], ["Ge", 0.8778, 0.875, 0.1264], ["Si", 0.0073, 0.0009, 0.0842], ["Ge", 0.2471, 0.2497, 0.0841], ["Si", 0.0106, 0.4978, 0.0827], ["Ge", 0.2512, 0.7479, 0.0801], ["Si", 0.5129, 0.9939, 0.0842], ["Ge", 0.7416, 0.2533, 0.0833], ["Si", 0.5035, 0.5065, 0.0803], ["Ge", 0.7484, 0.7468, 0.0818], ["Si", 0.1267, 0.3695, 0.0384], ["Ge", 0.4003, 0.1394, 0.047], ["Si", 0.1314, 0.8877, 0.0388], ["Ge", 0.3903, 0.637, 0.0317], ["Si", 0.6305, 0.3858, 0.0367], ["Ge", 0.8721, 0.1202, 0.0451], ["Si", 0.6094, 0.8573, 0.038], ["Ge", 0.901, 0.6358, 0.0401], ["Si", 0.9759, 0.255, 0.0031], ["Ge", 0.2917, 0.0116, 0.0017], ["Si", 0.9979, 0.7841, 0.9944], ["Ge", 0.2659, 0.4817, 0.9903], ["Si", 0.4894, 0.2728, 0.9982], ["Ge", 0.7636, 0.9728, 0.003], ["Si", 0.4707, 0.7815, 0.9736], ["Ge", 0.7957, 0.4924, 0.9965], ["O", 0.1919, 0.7694, 0.4676], ["O", 0.5806, 0.5107, 0.8961], ["La", 0.6253, 0.128, 0.7272], ["La", 0.8444, 0.8554, 0.6877], ["O", 0.4037, 0.9182, 0.9735], ["O", 0.6296, 0.1148, 0.4344], ["O", 0.5912, 0.417, 0.6294], ["O", 0.0798, 0.8489, 0.5362], ["La", 0.5688, 0.0366, 0.6291], ["O", 0.4135, 0.9055, 0.8847], ["O", 0.5726, 0.8921, 0.5724], ["La", 0.1318, 0.1263, 0.8316], ["O", 0.5777, 0.8344, 0.7741], ["O", 0.8966, 0.3401, 0.5358], ["O", 0.7993, 0.2971, 0.4603], ["O", 0.7633, 0.0446, 0.5966], ["O", 0.9183, 0.947, 0.7427], ["O", 0.0858, 0.3637, 0.5951], ["O", 0.0649, 0.7551, 0.9526], ["La", 0.9599, 0.166, 0.7235], ["Al", 0.9893, 0.4472, 0.8075], ["O", 0.1293, 0.1164, 0.7531], ["La", 0.097, 0.3157, 0.5116], ["O", 0.6995, 0.6688, 0.6015], ["Al", 0.7476, 0.3695, 0.6503], ["O", 0.8421, 0.2896, 0.6117], ["O", 0.7374, 0.0311, 0.9535], ["La", 0.4153, 0.9505, 0.8188], ["O", 0.4362, 0.6723, 0.822], ["O", 0.2386, 0.0861, 0.6465], ["O", 0.8798, 0.8675, 0.9805], ["O", 0.1825, 0.7085, 0.8686], ["La", 0.9657, 0.9461, 0.5815], ["La", 0.8897, 0.9556, 0.9082], ["O", 0.0098, 0.7525, 0.8012], ["O", 0.9034, 0.7704, 0.8742], ["O", 0.7861, 0.176, 0.7651], ["O", 0.7975, 0.6721, 0.7137], ["O", 0.5177, 0.1994, 0.9574], ["O", 0.4552, 0.1141, 0.7662], ["O", 0.0053, 0.1784, 0.9618], ["O", 0.4516, 0.9853, 0.4626], ["O", 0.3081, 0.3576, 0.6409], ["O", 0.3069, 0.7066, 0.7405], ["La", 0.9695, 0.6975, 0.5084], ["Al", 0.9295, 0.4046, 0.5864], ["O", 0.945, 0.7529, 0.6236], ["O", 0.8591, 0.4873, 0.7795], ["Al", 0.2697, 0.9373, 0.6569], ["O", 0.0907, 0.0128, 0.9007], ["O", 0.3843, 0.3653, 0.981], ["Al", 0.756, 0.3351, 0.5107], ["O", 0.7239, 0.2061, 0.6668], ["La", 0.3705, 0.5972, 0.8852], ["La", 0.7136, 0.6709, 0.9039], ["La", 0.2313, 0.8553, 0.9172], ["O", 0.5664, 0.2436, 0.877], ["Al", 0.5774, 0.5837, 0.6267], ["La", 0.4633, 0.8016, 0.7114], ["O", 0.7128, 0.9843, 0.8654], ["La", 0.3789, 0.7916, 0.5783], ["O", 0.3432, 0.1503, 0.8487], ["Al", 0.644, 0.6058, 0.4891], ["O", 0.1023, 0.1163, 0.5421], ["O", 0.7049, 0.6599, 0.8265], ["O", 0.5709, 0.6293, 0.6773], ["O", 0.3024, 0.3362, 0.5355], ["Al", 0.6769, 0.571, 0.713], ["La", 0.2012, 0.9834, 0.495], ["La", 0.835, 0.8647, 0.807], ["La", 0.2516, 0.187, 0.5879], ["O", 0.6262, 0.2454, 0.5231], ["O", 0.0782, 0.3372, 0.6859], ["Al", 0.8275, 0.1452, 0.6315], ["O", 0.4808, 0.2029, 0.6785], ["O", 0.6795, 0.4745, 0.5151], ["La", 0.8024, 0.1939, 0.8339], ["Al", 0.1512, 0.4098, 0.644], ["O", 0.1218, 0.5649, 0.6489], ["Al", 0.0323, 0.6943, 0.8511], ["O", 0.9353, 0.0314, 0.8348], ["O", 0.2116, 0.2058, 0.4616], ["O", 0.381, 0.3802, 0.4333], ["O", 0.7431, 0.4338, 0.6994], ["O", 0.0387, 0.7452, 0.6986], ["O", 0.8066, 0.3459, 0.8873], ["Al", 0.6515, 0.3784, 0.8794], ["La", 0.4879, 0.4008, 0.5494], ["O", 0.7672, 0.6742, 0.4634], ["La", 0.2896, 0.1955, 0.7154], ["O", 0.0351, 0.5066, 0.4671], ["O", 0.001, 0.535, 0.8525], ["Al", 0.0884, 0.7175, 0.6491], ["O", 0.5905, 0.7923, 0.9447], ["O", 0.036, 0.0273, 0.4554], ["O", 0.4583, 0.6037, 0.5927], ["O", 0.6574, 0.3939, 0.8238], ["O", 0.9355, 0.0556, 0.6558], ["O", 0.1408, 0.2549, 0.8976], ["La", 0.9679, 0.5335, 0.7139], ["Al", 0.7204, 0.5177, 0.7999], ["La", 0.2889, 0.5413, 0.7805], ["O", 0.1855, 0.8284, 0.6286], ["O", 0.4726, 0.2239, 0.5946], ["O", 0.3571, 0.0025, 0.5474], ["O", 0.3425, 0.4209, 0.8489], ["O", 0.3539, 0.3609, 0.7543], ["O", 0.2217, 0.9431, 0.8104], ["Al", 0.8579, 0.6321, 0.6041], ["O", 0.8975, 0.3663, 0.9827], ["Al", 0.675, 0.775, 0.5598], ["O", 0.8133, 0.5486, 0.9457], ["La", 0.5452, 0.0575, 0.5245], ["La", 0.5614, 0.0292, 0.9161], ["Al", 0.1235, 0.1354, 0.9317], ["La", 0.4602, 0.2847, 0.8106], ["La", 0.1347, 0.8629, 0.7536], ["O", 0.8519, 0.4947, 0.6308], ["O", 0.3732, 0.7073, 0.9457], ["O", 0.2257, 0.475, 0.9372], ["O", 0.259, 0.0952, 0.9546], ["La", 0.9881, 0.4142, 0.9129], ["O", 0.9341, 0.5652, 0.5626], ["O", 0.6095, 0.5725, 0.7623], ["O", 0.2953, 0.9384, 0.7088], ["La", 0.3528, 0.288, 0.9088], ["O", 0.8252, 0.811, 0.547], ["O", 0.5851, 0.7115, 0.5218], ["O", 0.8836, 0.8617, 0.431], ["Al", 0.5719, 0.6948, 0.7983], ["O", 0.5393, 0.5576, 0.4525], ["O", 0.0929, 0.4885, 0.7694], ["O", 0.9885, 0.2929, 0.819], ["O", 0.6388, 0.9502, 0.6874], ["Al", 0.4627, 0.3118, 0.641], ["O", 0.4153, 0.8854, 0.6388]]}, "structure_after_r2scan": {"lattice_angstrom": [[11.106, 0.0, 0.0], [0.0, 11.106, 0.0], [0.0, 0.0, 32.949]], "sites_fractional": [["Si", 0.969, 0.9699, 0.421], ["Ge", 0.2666, 0.2659, 0.4209], ["Si", 0.0493, 0.5331, 0.4208], ["Ge", 0.1879, 0.7099, 0.4203], ["Si", 0.5109, 0.0196, 0.4228], ["Ge", 0.7232, 0.2308, 0.4225], ["Si", 0.4691, 0.4799, 0.4218], ["Ge", 0.7696, 0.7534, 0.419], ["Si", 0.124, 0.376, 0.3796], ["Ge", 0.3792, 0.1247, 0.3784], ["Si", 0.1124, 0.8706, 0.3777], ["Ge", 0.3668, 0.628, 0.3819], ["Si", 0.6119, 0.3734, 0.3802], ["Ge", 0.8704, 0.1203, 0.3804], ["Si", 0.6161, 0.8716, 0.3828], ["Ge", 0.8867, 0.6147, 0.3789], ["Si", 0.9995, 0.2476, 0.339], ["Ge", 0.2443, 0.9977, 0.3382], ["Si", 0.9991, 0.7465, 0.3354], ["Ge", 0.2472, 0.5006, 0.3369], ["Si", 0.5009, 0.2489, 0.3362], ["Ge", 0.7416, 0.9958, 0.338], ["Si", 0.4984, 0.7471, 0.3392], ["Ge", 0.7448, 0.4958, 0.3386], ["Si", 0.1223, 0.125, 0.2949], ["Ge", 0.3778, 0.375, 0.2949], ["Si", 0.1223, 0.625, 0.2949], ["Ge", 0.3778, 0.875, 0.2949], ["Si", 0.6223, 0.125, 0.2949], ["Ge", 0.8778, 0.375, 0.2949], ["Si", 0.6223, 0.625, 0.2949], ["Ge", 0.8778, 0.875, 0.2949], ["Si", 0.0027, 0.0, 0.2528], ["Ge", 0.2472, 0.25, 0.2528], ["Si", 0.0027, 0.5, 0.2528], ["Ge", 0.2472, 0.75, 0.2528], ["Si", 0.5027, 0.0, 0.2528], ["Ge", 0.7472, 0.25, 0.2528], ["Si", 0.5027, 0.5, 0.2528], ["Ge", 0.7472, 0.75, 0.2528], ["Si", 0.1223, 0.375, 0.2107], ["Ge", 0.3778, 0.125, 0.2107], ["Si", 0.1223, 0.875, 0.2107], ["Ge", 0.3778, 0.625, 0.2107], ["Si", 0.6223, 0.375, 0.2107], ["Ge", 0.8778, 0.125, 0.2107], ["Si", 0.6223, 0.875, 0.2107], ["Ge", 0.8778, 0.625, 0.2107], ["Si", 0.0027, 0.25, 0.1685], ["Ge", 0.2472, 0.0, 0.1685], ["Si", 0.0027, 0.75, 0.1685], ["Ge", 0.2472, 0.5, 0.1685], ["Si", 0.5027, 0.25, 0.1685], ["Ge", 0.7472, 0.0, 0.1685], ["Si", 0.5027, 0.75, 0.1685], ["Ge", 0.7472, 0.5, 0.1685], ["Si", 0.1223, 0.125, 0.1264], ["Ge", 0.3778, 0.375, 0.1264], ["Si", 0.1223, 0.625, 0.1264], ["Ge", 0.3778, 0.875, 0.1264], ["Si", 0.6223, 0.125, 0.1264], ["Ge", 0.8778, 0.375, 0.1264], ["Si", 0.6223, 0.625, 0.1264], ["Ge", 0.8778, 0.875, 0.1264], ["Si", 0.0056, 0.9999, 0.0844], ["Ge", 0.2474, 0.2492, 0.0856], ["Si", 0.008, 0.4993, 0.0836], ["Ge", 0.2497, 0.7487, 0.0812], ["Si", 0.5089, 0.9939, 0.0862], ["Ge", 0.7393, 0.2547, 0.0855], ["Si", 0.5052, 0.5068, 0.0806], ["Ge", 0.7532, 0.7416, 0.0832], ["Si", 0.1245, 0.3696, 0.0417], ["Ge", 0.3942, 0.1332, 0.0487], ["Si", 0.1313, 0.8848, 0.0391], ["Ge", 0.3884, 0.6386, 0.0346], ["Si", 0.6307, 0.3822, 0.0381], ["Ge", 0.8638, 0.1192, 0.0481], ["Si", 0.6127, 0.8576, 0.0442], ["Ge", 0.9011, 0.6336, 0.0391], ["Si", 0.9757, 0.2515, 0.0087], ["Ge", 0.2916, 0.0024, 0.0028], ["Si", 0.9928, 0.7906, 0.9948], ["Ge", 0.267, 0.4794, 0.9961], ["Si", 0.4867, 0.2665, 0.0027], ["Ge", 0.7523, 0.9735, 0.0052], ["Si", 0.4367, 0.7696, 0.9743], ["Ge", 0.7951, 0.4842, 0.9983], ["O", 0.1759, 0.7655, 0.4704], ["O", 0.5668, 0.4915, 0.9029], ["La", 0.6028, 0.1395, 0.7268], ["La", 0.8261, 0.8579, 0.6884], ["O", 0.4212, 0.9154, 0.9837], ["O", 0.6161, 0.1128, 0.441], ["O", 0.574, 0.4333, 0.6324], ["O", 0.078, 0.8538, 0.5394], ["La", 0.5621, 0.0495, 0.6267], ["O", 0.4021, 0.8945, 0.8851], ["O", 0.5674, 0.9103, 0.5708], ["La", 0.1131, 0.1222, 0.8349], ["O", 0.5763, 0.8178, 0.7765], ["O", 0.882, 0.3455, 0.5409], ["O", 0.7855, 0.2931, 0.4658], ["O", 0.7681, 0.0494, 0.5997], ["O", 0.9017, 0.9452, 0.7459], ["O", 0.0784, 0.3769, 0.5972], ["O", 0.0452, 0.7757, 0.9502], ["La", 0.9414, 0.1581, 0.7283], ["Al", 0.9675, 0.4328, 0.8105], ["O", 0.1179, 0.119, 0.7595], ["La", 0.0826, 0.319, 0.5132], ["O", 0.6778, 0.6913, 0.6059], ["Al", 0.7374, 0.3857, 0.648], ["O", 0.8583, 0.3009, 0.622], ["O", 0.7173, 0.0145, 0.9553], ["La", 0.4044, 0.9177, 0.8166], ["O", 0.4395, 0.668, 0.8302], ["O", 0.2122, 0.0974, 0.6502], ["O", 0.8701, 0.8706, 0.9881], ["O", 0.163, 0.6764, 0.8635], ["La", 0.9672, 0.9526, 0.5839], ["La", 0.8728, 0.9425, 0.9077], ["O", 0.9905, 0.7371, 0.7991], ["O", 0.8902, 0.7611, 0.8742], ["O", 0.7671, 0.1755, 0.7664], ["O", 0.7855, 0.6824, 0.7244], ["O", 0.5111, 0.1957, 0.9616], ["O", 0.4745, 0.0922, 0.7795], ["O", 0.0119, 0.1561, 0.9738], ["O", 0.4341, 0.9816, 0.4624], ["O", 0.2941, 0.3724, 0.6455], ["O", 0.3103, 0.7361, 0.759], ["La", 0.9717, 0.6994, 0.5073], ["Al", 0.9214, 0.4196, 0.5882], ["O", 0.9283, 0.7597, 0.6279], ["O", 0.8421, 0.4601, 0.7797], ["Al", 0.2532, 0.9493, 0.6584], ["O", 0.0679, 0.0161, 0.9035], ["O", 0.3775, 0.3582, 0.991], ["Al", 0.7427, 0.3419, 0.5149], ["O", 0.6912, 0.2175, 0.6616], ["La", 0.3714, 0.597, 0.8934], ["La", 0.7008, 0.6538, 0.9032], ["La", 0.2017, 0.8515, 0.9008], ["O", 0.5422, 0.2294, 0.8806], ["Al", 0.5636, 0.5996, 0.6295], ["La", 0.4523, 0.8126, 0.7123], ["O", 0.6904, 0.9735, 0.8688], ["La", 0.3643, 0.805, 0.5788], ["O", 0.3148, 0.1562, 0.8557], ["Al", 0.6339, 0.6104, 0.4922], ["O", 0.092, 0.1196, 0.546], ["O", 0.6957, 0.6372, 0.8279], ["O", 0.562, 0.6407, 0.6815], ["O", 0.2895, 0.3451, 0.5394], ["Al", 0.6703, 0.5771, 0.7152], ["La", 0.1936, 0.9887, 0.496], ["La", 0.8153, 0.8489, 0.8036], ["La", 0.2424, 0.1964, 0.5901], ["O", 0.6126, 0.2543, 0.529], ["O", 0.0777, 0.3506, 0.6901], ["Al", 0.8178, 0.1557, 0.6351], ["O", 0.4534, 0.2311, 0.687], ["O", 0.6722, 0.4836, 0.5206], ["La", 0.7737, 0.1738, 0.8352], ["Al", 0.1388, 0.4235, 0.6451], ["O", 0.104, 0.5745, 0.6545], ["Al", 0.0086, 0.6772, 0.8484], ["O", 0.9133, 0.0198, 0.8372], ["O", 0.2076, 0.2066, 0.4656], ["O", 0.3747, 0.3788, 0.4382], ["O", 0.7474, 0.45, 0.6972], ["O", 0.029, 0.7533, 0.7026], ["O", 0.7788, 0.3147, 0.8942], ["Al", 0.6309, 0.3605, 0.8829], ["La", 0.4743, 0.4112, 0.5516], ["O", 0.7567, 0.6781, 0.4664], ["La", 0.2505, 0.2377, 0.7132], ["O", 0.031, 0.5046, 0.4688], ["O", 0.9594, 0.5259, 0.8545], ["Al", 0.0709, 0.727, 0.6517], ["O", 0.5558, 0.7432, 0.9472], ["O", 0.0225, 0.0332, 0.4598], ["O", 0.4383, 0.6228, 0.5983], ["O", 0.641, 0.3786, 0.8281], ["O", 0.9094, 0.0636, 0.666], ["O", 0.1265, 0.2546, 0.9079], ["La", 0.9614, 0.5435, 0.7194], ["Al", 0.7054, 0.4956, 0.8005], ["La", 0.2708, 0.5516, 0.7921], ["O", 0.1659, 0.8403, 0.6312], ["O", 0.4583, 0.2355, 0.601], ["O", 0.3474, 0.0179, 0.5489], ["O", 0.3321, 0.4265, 0.8561], ["O", 0.3284, 0.3676, 0.7634], ["O", 0.1998, 0.9268, 0.824], ["Al", 0.8418, 0.6567, 0.5965], ["O", 0.8987, 0.3589, 0.9859], ["Al", 0.6597, 0.7837, 0.5614], ["O", 0.8034, 0.5382, 0.9477], ["La", 0.5312, 0.0665, 0.5204], ["La", 0.5407, 0.0279, 0.9154], ["Al", 0.1155, 0.1251, 0.9369], ["La", 0.4361, 0.2727, 0.8141], ["La", 0.1234, 0.8694, 0.7571], ["O", 0.818, 0.5108, 0.6204], ["O", 0.3174, 0.729, 0.9502], ["O", 0.2419, 0.4788, 0.9432], ["O", 0.2553, 0.0751, 0.9554], ["La", 0.9609, 0.3905, 0.9089], ["O", 0.9456, 0.5778, 0.5628], ["O", 0.597, 0.5538, 0.7638], ["O", 0.2777, 0.9324, 0.7101], ["La", 0.338, 0.2877, 0.9125], ["O", 0.8188, 0.7888, 0.5548], ["O", 0.5708, 0.7163, 0.5244], ["O", 0.8794, 0.8619, 0.4369], ["Al", 0.5643, 0.677, 0.7991], ["O", 0.5257, 0.5517, 0.459], ["O", 0.0787, 0.4818, 0.7769], ["O", 0.9663, 0.2887, 0.8324], ["O", 0.6186, 0.9583, 0.6895], ["Al", 0.4496, 0.3276, 0.6452], ["O", 0.3992, 0.9047, 0.639]]}, "definitions": "The barrier for holes is the channel's valence edge less the insulator's, and that for electrons is the insulator's conduction edge less the channel's. By our own rule, the glass's valence edge passes over one filled level for every 20 anions, which in oxides usually puts it 0.2 to 0.7 eV under the highest, and with nitrogen can put it further. Its conduction edge passes over up to as many empty levels that are spread over fewer than ten atoms.", "run_times": ["r²SCAN and HSE06 on the channel's crystal in our DFT code (8 atoms): 40 s on 16 vCPUs (AMD EPYC).", "melt, quench and vibrations of the glass with PET-MAD, 6 runs (100 atoms): 806 to 864 s each on 4 vCPUs (Intel Xeon).", "r²SCAN relaxation of the glass in our DFT code, 6 runs (100 atoms): 93 to 363 s each on 16 vCPUs (AMD EPYC, Intel Xeon).", "levels of the glass in our DFT code, once with HSE06 and twice with dielectric-dependent PBE0, 6 runs (100 atoms): 216 to 385 s each on 16 vCPUs (AMD EPYC).", "melt and quench of the insulator on the channel with PET-MAD, 10 runs (224 atoms): 585 to 1,406 s each on 16 vCPUs (AMD EPYC, Intel Xeon).", "r²SCAN relaxation of the stack in our DFT code, 10 runs (224 atoms): 235 to 624 s each on 16 vCPUs (AMD EPYC, Intel Xeon)."]}